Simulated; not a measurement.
{"material": "amorphous SiO₂/largely crystalline HfO₂ with an oxide layer of 50% Ca and 50% Mg, at 10.9×10¹⁴ cations/cm²", "family": "thinner and thicker dipole layers between amorphous silica and largely crystalline hafnia", "design": {"dopant": "Ca", "codopant": "Mg", "share": 50, "cations": 12}, "added_cations_1e14_per_cm2": {"Ca": 5.44, "Mg": 5.44}, "method": "Learned potentials made this structure. NEP89 quenched the two films, and PET-MAD relaxed them, and then, with every mass set to 25 u, melted the middle of the stack at 5000 K, held it at 3200 K for 4.5 ps, cooled it to 1400 K in 9 ps and then to 100 K, and relaxed it. r²SCAN at 500 eV (PAW, Γ point, dipole correction) then relaxed it for up to 12 steps, towards 0.12 eV/Å. Atoms tagged 0 stayed where the potentials put them, and those tagged 2 moved as one body. The undoped stacks' and crystalline oxides' values were calculated beforehand in the DFT code, with the same PAW files. A threshold shift is the vacuum step of a blank, which is the same stack with a layer of HfO₂, less this stack's. The blank's layer has as many cations as this one. What HSE06 adds to the blank is taken from a blank with eight. No cell was tested for whether bonds still join the silica to the hafnia.", "check_against_measurements": "At this dose the method failed its check. With La, Al and Y, mean shifts from the blank were 0.37 V off, where predicting no shift gives 0.29, though the three came out in the measured order. From the stack with no layer, which wasn't the check's zero, they were 0.20 V off. The measured values were interpolated or scaled from other doses, and the other elements and quantities are unchecked at this one. No measured shift was compared for Ca. Measured with Mg alone, in other stacks: −0.2 V (Ritzenthaler et al., ICICDT 2015) and −0.5 V (Sato et al., VLSI Symposium 2008), both at unknown doses.", "limits": "There is no silicon channel, gate metal or fixed charge, and the layer was put at the interface by hand. The potentials have no explicit long-range electrostatics. PET-MAD's energies favour large dipoles more than r²SCAN's do, so it probably exaggerates differences between layers. The slab's free faces can set its gap. The melt's height is fixed by an assumed volume for each oxide, which the added thickness mostly repeats.", "note": "This is one small glass. Its step scatters from glass to glass by 0.6 to 1.2 V, depending on the layer, so only the mean of many is a prediction. A state's shares are as the DFT code divides it among the atoms, and another division would give other shares.", "zero_of_the_shifts": "The blank only adds HfO₂ to HfO₂, which should shift nothing, yet its vacuum step lies 0.41 ± 0.05 V from that of the stack with no layer, for an unknown cause. So the zero of these shifts is unsure by about that much, and those from the blank were mostly more negative than the measured ones.", "threshold_shift_of_all_cells_V": {"mean": -1.0, "standard_error": 0.08, "cells": 127, "mean_from_the_stack_with_no_layer": -0.579}, "r2SCAN": {"vacuum_step_hafnia_less_silica_eV": -1.55, "slab_gap_eV": 4.161, "highest_filled_state_shares": {"O": 0.94, "Si": 0.05, "Hf": 0.0, "Mg": 0.0, "Ca": 0.01}, "lowest_empty_state_shares": {"O": 0.55, "Si": 0.03, "Hf": 0.1, "Mg": 0.15, "Ca": 0.17}, "threshold_shift_V": 0.152, "largest_force_left_eV_per_angstrom": 0.091, "dopants": {"Ca": {"effective_coordination_number": 4.83, "oxygen_bond_angstrom": 2.354, "share_of_its_oxygens_on_Si": 0.42, "share_of_its_oxygens_on_Hf": 0.54}, "Mg": {"effective_coordination_number": 4.09, "oxygen_bond_angstrom": 2.001, "share_of_its_oxygens_on_Si": 0.3, "share_of_its_oxygens_on_Hf": 0.65}}, "Si_O_Si_bridges": 44, "oxygens_on_one_Si": 9, "O_O_bonds": 0}, "structure_from_the_learned_potentials": {"cell_angstrom": [10.5, 10.5, 29.0], "elements": "O Si O O O Si Si Si Si O O Si O O Si O O Si O O O Si O O O O O Si Si Si O O O O O Si O Si O Si O O O Si Si O O O Si Si O O Si O Si O O O O O O Si O O Si O O O O O O Si Hf O O Hf O Hf O Hf O O Hf O Hf O O O O O Hf Hf Hf O O Hf O O O Hf O Hf O Hf O O O O Hf Hf Hf Hf O Hf O O O Hf O O O O O Hf O Hf O O O O Hf O O O O Hf O O O O O Hf O O O Mg Ca Ca O O O Mg O O Mg Ca O Ca O O Mg Ca Mg Ca O O O Mg", "tags": "000101101000011110101101111000110100010111000001100111101000011001010111222211211122221111112221221122221111221112222112212122111112211121222211111111111111111111111111", "positions_angstrom": [[9.705, 2.914, 5.142], [5.353, 4.503, 6.552], [2.316, 9.972, 5.666], [7.406, 4.033, 10.738], [0.91, 6.389, 7.482], [9.728, 7.608, 13.044], [4.553, 9.746, 11.343], [0.956, 6.766, 5.883], [1.649, 6.909, 11.673], [6.154, 0.969, 7.748], [7.594, 1.298, 5.58], [10.492, 2.656, 8.292], [0.578, 3.699, 7.196], [3.988, 8.364, 10.933], [2.3, 1.154, 11.413], [1.601, 7.074, 10.024], [1.923, 10.486, 10.29], [9.18, 1.547, 5.918], [5.381, 10.38, 10.069], [6.654, 5.392, 6.173], [2.575, 5.669, 12.07], [1.692, 8.471, 14.194], [1.204, 1.643, 8.67], [1.095, 1.502, 12.405], [5.754, 9.529, 12.512], [8.038, 8.46, 10.18], [9.706, 4.12, 12.035], [7.882, 5.614, 7.178], [3.874, 9.891, 6.203], [2.011, 6.292, 8.668], [0.097, 8.037, 14.379], [6.453, 6.277, 9.845], [5.508, 2.968, 6.035], [4.932, 4.158, 10.454], [10.183, 0.298, 5.569], [0.75, 9.684, 6.132], [4.953, 0.424, 5.5], [7.916, 6.987, 9.492], [9.308, 1.839, 7.517], [3.595, 3.455, 9.711], [9.862, 10.383, 9.854], [2.621, 2.743, 10.892], [0.666, 5.363, 5.06], [6.073, 1.426, 6.182], [3.725, 6.947, 6.365], [9.153, 5.271, 6.334], [5.13, 4.514, 8.173], [2.558, 4.702, 9.157], [9.048, 4.372, 10.597], [10.303, 4.247, 5.875], [4.221, 5.457, 5.908], [9.911, 3.432, 9.568], [0.817, 0.106, 9.118], [9.651, 9.034, 12.197], [6.327, 4.597, 9.48], [3.804, 10.355, 7.767], [7.906, 0.276, 11.647], [2.442, 7.147, 5.429], [4.506, 8.368, 6.128], [0.769, 9.697, 7.765], [0.193, 8.203, 5.666], [6.913, 0.149, 12.95], [7.609, 9.788, 14.15], [7.91, 7.113, 7.829], [4.909, 0.551, 8.717], [2.034, 8.206, 12.623], [7.689, 4.542, 8.4], [4.169, 2.056, 9.033], [3.37, 6.848, 7.962], [2.703, 7.631, 15.167], [9.052, 5.98, 10.09], [8.873, 9.67, 10.909], [0.912, 6.482, 23.502], [0.903, 2.48, 21.934], [0.911, 5.005, 22.118], [4.409, 1.228, 23.514], [9.422, 1.233, 19.546], [5.719, 2.184, 15.25], [2.661, 5.332, 23.934], [0.757, 2.336, 19.802], [2.643, 3.317, 20.177], [9.538, 0.237, 16.643], [6.159, 3.891, 22.408], [6.161, 0.08, 23.94], [0.908, 1.225, 23.514], [7.907, 10.259, 22.12], [6.462, 1.389, 19.212], [9.684, 3.737, 20.294], [2.624, 8.768, 20.35], [2.621, 6.182, 20.082], [4.617, 2.476, 19.777], [5.812, 10.109, 18.513], [7.91, 6.481, 23.504], [4.406, 7.729, 21.926], [0.909, 10.26, 22.112], [9.684, 5.095, 18.618], [2.658, 2.522, 23.888], [7.905, 2.481, 21.928], [0.902, 6.122, 18.168], [9.998, 10.068, 18.438], [6.162, 7.771, 23.882], [7.909, 1.23, 23.512], [4.41, 10.256, 22.125], [2.659, 3.89, 22.412], [3.887, 6.334, 17.942], [4.08, 0.737, 19.073], [1.221, 0.739, 18.754], [8.194, 6.312, 18.031], [6.159, 9.143, 22.41], [9.658, 9.146, 22.398], [2.117, 3.03, 15.577], [2.662, 4.766, 18.505], [0.251, 2.447, 15.41], [4.41, 6.476, 23.509], [2.653, 7.774, 23.879], [9.652, 2.526, 23.89], [7.905, 7.731, 21.919], [0.945, 7.468, 19.846], [6.106, 6.536, 19.607], [9.66, 5.336, 23.932], [4.409, 5.005, 22.119], [8.363, 3.553, 18.039], [9.66, 7.776, 23.869], [4.303, 7.439, 19.693], [4.406, 2.477, 21.929], [2.658, 9.142, 22.404], [0.805, 3.564, 18.236], [1.088, 8.695, 18.14], [9.744, 8.912, 20.181], [6.059, 8.968, 20.232], [7.853, 7.617, 19.64], [9.661, 0.082, 23.93], [6.16, 5.33, 23.932], [4.185, 8.874, 18.137], [7.827, 9.246, 18.267], [7.922, 2.592, 19.785], [2.655, 0.079, 23.933], [9.639, 6.415, 20.112], [7.909, 5.008, 22.117], [0.912, 7.73, 21.915], [6.156, 2.522, 23.883], [9.658, 3.893, 22.413], [6.241, 3.703, 20.288], [1.832, 10.004, 14.628], [5.797, 10.48, 16.5], [9.256, 2.287, 16.628], [4.584, 6.358, 11.184], [6.135, 5.132, 17.838], [6.212, 1.517, 13.412], [2.422, 3.71, 13.854], [5.58, 6.375, 13.185], [1.22, 3.651, 12.29], [8.318, 6.942, 13.376], [2.464, 4.819, 16.405], [2.183, 7.005, 16.907], [3.687, 9.985, 15.895], [5.75, 4.104, 15.054], [10.452, 0.576, 14.118], [3.723, 1.766, 15.738], [7.542, 1.897, 15.864], [6.669, 7.937, 13.418], [3.765, 5.519, 14.287], [2.638, 9.964, 18.881], [7.238, 4.806, 13.223], [0.128, 6.621, 12.153], [3.656, 0.453, 12.001], [4.372, 3.655, 18.225], [7.707, 10.384, 16.055]]}, "structure_after_r2SCAN": {"cell_angstrom": [10.5, 10.5, 29.0], "elements": "O Si O O O Si Si Si Si O O Si O O Si O O Si O O O Si O O O O O Si Si Si O O O O O Si O Si O Si O O O Si Si O O O Si Si O O Si O Si O O O O O O Si O O Si O O O O O O Si Hf O O Hf O Hf O Hf O O Hf O Hf O O O O O Hf Hf Hf O O Hf O O O Hf O Hf O Hf O O O O Hf Hf Hf Hf O Hf O O O Hf O O O O O Hf O Hf O O O O Hf O O O O Hf O O O O O Hf O O O Mg Ca Ca O O O Mg O O Mg Ca O Ca O O Mg Ca Mg Ca O O O Mg", "tags": "000101101000011110101101111000110100010111000001100111101000011001010111222211211122221111112221221122221111221112222112212122111112211121222211111111111111111111111111", "positions_angstrom": [[9.705, 2.914, 5.142], [5.353, 4.503, 6.552], [2.316, 9.972, 5.666], [7.373, 3.994, 10.703], [0.91, 6.389, 7.482], [9.768, 7.501, 13.003], [4.567, 9.749, 11.332], [0.956, 6.766, 5.883], [1.688, 6.924, 11.644], [6.154, 0.969, 7.748], [7.594, 1.298, 5.58], [10.492, 2.656, 8.292], [0.578, 3.699, 7.196], [3.984, 8.379, 10.918], [2.315, 1.112, 11.375], [1.576, 7.077, 10.004], [2.01, 10.461, 10.223], [9.18, 1.547, 5.918], [5.397, 10.394, 10.07], [6.654, 5.392, 6.173], [2.713, 5.792, 12.071], [1.685, 8.441, 14.106], [1.204, 1.643, 8.67], [1.043, 1.387, 12.304], [5.771, 9.504, 12.494], [8.039, 8.438, 10.15], [9.588, 4.051, 12.046], [7.882, 5.614, 7.178], [3.874, 9.891, 6.203], [2.011, 6.292, 8.668], [0.113, 7.961, 14.347], [6.46, 6.259, 9.824], [5.508, 2.968, 6.035], [4.913, 4.153, 10.449], [10.183, 0.298, 5.569], [0.75, 9.684, 6.132], [4.953, 0.424, 5.5], [7.918, 6.964, 9.481], [9.308, 1.839, 7.517], [3.577, 3.446, 9.722], [9.922, 10.344, 9.861], [2.594, 2.707, 10.874], [0.666, 5.363, 5.06], [6.073, 1.426, 6.182], [3.725, 6.947, 6.365], [9.153, 5.271, 6.334], [5.13, 4.514, 8.173], [2.551, 4.7, 9.165], [9.005, 4.342, 10.578], [10.303, 4.247, 5.875], [4.221, 5.457, 5.908], [9.928, 3.423, 9.584], [0.855, 0.098, 9.106], [9.673, 8.919, 12.141], [6.307, 4.579, 9.466], [3.804, 10.355, 7.767], [7.958, 0.233, 11.584], [2.442, 7.147, 5.429], [4.506, 8.368, 6.128], [0.769, 9.697, 7.765], [0.193, 8.203, 5.666], [6.968, 0.104, 12.88], [7.704, 9.716, 14.029], [7.91, 7.113, 7.829], [4.909, 0.551, 8.717], [1.929, 8.305, 12.507], [7.689, 4.542, 8.4], [4.169, 2.056, 9.032], [3.37, 6.848, 7.962], [2.767, 7.566, 14.957], [9.042, 5.956, 10.11], [8.916, 9.61, 10.876], [1.028, 6.25, 23.196], [1.02, 2.248, 21.628], [1.028, 4.773, 21.813], [4.526, 0.996, 23.209], [9.518, 1.069, 19.161], [5.797, 2.08, 15.185], [2.778, 5.099, 23.629], [0.866, 2.14, 19.491], [2.754, 3.117, 19.873], [9.678, 0.084, 16.351], [6.276, 3.659, 22.102], [6.278, -0.152, 23.635], [1.024, 0.993, 23.208], [8.024, 10.026, 21.814], [6.563, 1.208, 18.918], [9.804, 3.535, 19.993], [2.735, 8.555, 20.045], [2.75, 5.972, 19.794], [4.731, 2.281, 19.478], [5.886, 9.926, 18.252], [8.026, 6.249, 23.199], [4.523, 7.497, 21.621], [1.026, 10.028, 21.807], [9.789, 4.931, 18.325], [2.775, 2.29, 23.583], [8.021, 2.249, 21.623], [1.023, 5.922, 17.911], [10.127, 9.874, 18.125], [6.279, 7.539, 23.576], [8.025, 0.998, 23.207], [4.527, 10.024, 21.82], [2.776, 3.657, 22.107], [4.002, 6.14, 17.645], [4.179, 0.525, 18.827], [1.34, 0.523, 18.493], [8.353, 6.179, 17.699], [6.276, 8.911, 22.104], [9.775, 8.914, 22.093], [2.146, 2.875, 15.34], [2.787, 4.573, 18.212], [0.261, 2.36, 15.146], [4.527, 6.244, 23.204], [2.77, 7.542, 23.574], [9.768, 2.293, 23.585], [8.022, 7.499, 21.614], [1.06, 7.268, 19.554], [6.238, 6.336, 19.254], [9.777, 5.104, 23.627], [4.525, 4.773, 21.814], [8.437, 3.432, 17.775], [9.776, 7.544, 23.564], [4.432, 7.223, 19.386], [4.523, 2.245, 21.624], [2.775, 8.91, 22.099], [0.921, 3.35, 17.913], [1.21, 8.483, 17.836], [9.857, 8.715, 19.865], [6.189, 8.75, 19.931], [7.965, 7.431, 19.31], [9.777, -0.151, 23.624], [6.276, 5.098, 23.627], [4.298, 8.667, 17.841], [7.933, 9.092, 17.933], [8.02, 2.418, 19.486], [2.772, -0.153, 23.628], [9.735, 6.215, 19.829], [8.026, 4.776, 21.811], [1.028, 7.498, 21.61], [6.273, 2.29, 23.578], [9.774, 3.661, 22.108], [6.342, 3.5, 20.006], [1.82, 9.954, 14.594], [5.86, 10.352, 16.267], [9.35, 2.139, 16.438], [4.625, 6.388, 11.129], [6.251, 4.95, 17.405], [6.303, 1.489, 13.331], [2.421, 3.595, 13.635], [5.638, 6.322, 13.133], [1.022, 3.436, 12.263], [8.354, 6.851, 13.333], [2.544, 4.676, 16.133], [2.276, 6.873, 16.672], [3.815, 9.846, 15.579], [5.893, 4.022, 15.059], [10.386, 0.402, 14.007], [3.784, 1.648, 15.512], [7.604, 1.726, 15.791], [6.725, 7.879, 13.36], [3.782, 5.407, 14.124], [2.752, 9.747, 18.572], [7.278, 4.737, 13.145], [0.203, 6.494, 12.166], [3.666, 0.444, 12.013], [4.492, 3.45, 17.916], [7.796, 10.216, 15.945]]}, "run_times": ["melt and quench of 2 cells with the learned potential PET-MAD, 64 runs (168 atoms): 3,122 to 6,261 s each on 4 vCPUs (AMD EPYC, Intel Xeon).", "r²SCAN relaxation, 127 runs (168 atoms): 114 to 1,164 s each on 16 vCPUs (AMD EPYC, Intel Xeon).", "HSE06 single point, 4 runs (168 atoms): 612 to 856 s each on 16 vCPUs (AMD EPYC, Intel Xeon)."]}